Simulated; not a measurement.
{"fragment": "CH2NC(CH3)NC", "formula": "C4H5N2", "face": "Ru(0001)", "about": "Part of a network of reactions for the thermal atomic layer deposition of Ru on itself. The slab was cut from the crystal at rev-vdW-DF2's lattice (a = 2.711, c = 4.276 Å), and is 6.4 Å thick, with its lowest 50% of atoms held. In rev-vdW-DF2's tests of this slab with Cl, CO and an adatom, a finer k-mesh than the energies' moved an energy of adsorption by up to 0.01 eV (0.5%), a wider cell (where the site was the same) by 0.01 eV (0.6%), and more held layers by 0.07 eV (3.3%), where the percentages are of those energies' mean size.", "method": "Plane-wave PAW DFT. rev-vdW-DF2 made the structures and vibrations, from starts that learned potentials proposed, and r²SCAN+rVV10, optB88-vdW and RPBE are single points on those structures. optB88-vdW is close kin to rev-vdW-DF2, so their agreement shows little, and RPBE has no dispersion, so it binds large fragments too weakly. A star marks what is adsorbed. Each fragment is alone in its cell on a clean face, where a film that grows is crowded and rough. Energies are electronic, with no zero-point energy unless they say so. The slab is Ru64, with its lowest 32 atoms held, in a cell of 1.02 nm² by 25 Å, with a dipole correction. Its k-mesh is 2×2 shifted for structures and 3×3 shifted for energies, which are extrapolated from a Gaussian smearing of 0.2 eV. Each energy had a search for lower electronic states. rev-vdW-DF2's also tested for a magnet, and the other methods have spin only where it found one. Free molecules and solids were relaxed in rev-vdW-DF2 too, in cells and meshes of their own, and each method has one cutoff for them and the slab. Atoms count as bonded within 1.22 times the sum of their covalent radii plus 0.1 Å, and hollows of different stacking aren't told apart. Wavenumbers are with the slab held still, so by the reduced mass the stretch of a bond to one of its atoms is too low, by up to about half where that atom is much the lighter.", "search": "The learned potential PET-MAD relaxed 64 starts, which were made by docking it at random sites. It then tried 32 changes to the lowest. Another learned potential relaxed 96 more starts. DFT relaxed 5 of the proposed structures.", "known_errors": ["Against 9 binding energies of H, O and small molecules on Ru, Rh and Ir, derived from measurements, the mean absolute error was 0.33 eV (29% of the mean size) in rev-vdW-DF2, 0.49 (43%) in r²SCAN+rVV10, 0.33 (29%) in optB88-vdW and 0.29 (25%) in RPBE. In rev-vdW-DF2, all of them were too strong. RPBE's error is mostly that of NH₃ and two alkanes, which it binds too weakly or not at all. In rev-vdW-DF2, 7 differences between them of over 0.2 eV (0.61 on average) were 25% off, and 100% had the right sign. So rev-vdW-DF2 missed our pass mark (0.2 eV and 25%, with differences under 50% off and 85% right in sign). Trends between faces are barely tested. No measured case had a halogen, a precursor or a large ligand, or was on Mo or a compound.", "A random 75 early fragments were searched again, about three times as hard and from another seed. In rev-vdW-DF2 that found a state over 0.1 eV lower (3% of a mean formation energy) in 6 of them, by at most 0.8 eV. The larger ones among them had had about 50 to 65 starts on PET-MAD, where later ones have 112."], "formation_energy_eV": {"reaction": "4 CH4(g) + 2 NH3(g) → CH2NC(CH3)NC* + 8.5 H2(g)", "rev-vdW-DF2": 3.95, "r²SCAN+rVV10": 4.52, "optB88-vdW": 3.94, "RPBE": 5.92, "range": "1.98 eV, 43% of their mean size (0.58 eV without RPBE)", "signs": "agree"}, "in_rev-vdW-DF2": {"bonded": "C to 3 Ru; N to 1 Ru; C to 1 Ru", "bonds_to_the_slab_Å": {"C1–Ru(s)": [2.0, 2.07, 2.1], "N8–Ru(s)": [2.03], "C9–Ru(s)": [2.15]}, "own_bonds_Å": {"C1–N2": 1.32, "N2–C3": 1.34, "C3–C4": 1.49, "C3–N8": 1.34, "N8–C9": 1.43}, "bader_charge_e": -0.81, "bader_charges_e": {"C1": 0.08, "N2": -1.12, "C3": 0.99, "C4": 0.03, "N8": -1.09, "C9": 0.17}, "work_function_eV": {"clean": 5.3, "with_it": 4.68}, "d_band_centre_of_the_bonded_atoms_when_clean_eV": -1.46, "largest_move_of_a_slab_atom_Å": 0.16, "wavenumbers_cm-1": "59 119 125 156 198 259 265 318 406 450 472 559 575 608 678 846 973 1009 1013 1110 1124 1266 1327 1356 1390 1406 1430 1436 2897 2943 2964 3001 3065", "poses_and_their_eV_above_it_on_the_structures_mesh": [["C to 3 Ru; N to 1 Ru; C to 1 Ru", 0.0], ["C to 3 Ru; N to 1 Ru; C to 1 Ru", 0.02], ["C to 3 Ru; N to 1 Ru; N to 2 Ru; C to 1 Ru", 0.05], ["C to 3 Ru; N to 1 Ru; C to 2 Ru; H to 1 Ru", 0.18], ["C to 3 Ru; N to 1 Ru (×2); C to 2 Ru; H to 1 Ru", 0.27]], "structure_Å": "C1 0.00 0.00 1.33; N2 -0.25 0.10 2.62; C3 -0.59 1.35 2.99; C4 -1.04 1.65 4.38; H5 -0.78 0.82 5.04; H6 -0.58 2.58 4.75; H7 -2.13 1.79 4.41; N8 -0.54 2.29 2.03; C9 -1.04 3.63 2.13; H10 -0.28 4.33 2.52; H11 -1.97 3.71 2.71; Ru(s) -1.47 -0.72 0.05; Ru(s) 1.38 -0.71 0.07; Ru(s) -0.05 1.74 0.15; Ru(s) -1.39 4.04 0.04"}, "run_times": ["a search for a fragment's poses with the learned potential PET-MAD (75 atoms): 305 s on 16 vCPUs (AMD EPYC).", "relaxations with a learned potential, and not DFT (75 atoms): 12 s on one shared H100.", "rev-vdW-DF2 relaxation of a slab, 6 runs (64 to 75 atoms): 29 to 167 s each on 16 vCPUs (AMD EPYC).", "rev-vdW-DF2 single point on a slab, with a search for lower electronic states, 4 runs (64 to 75 atoms): 18 to 319 s each on 16 vCPUs (AMD EPYC).", "r²SCAN+rVV10 single point on a slab, with a search for lower electronic states, 2 runs (64 to 75 atoms): 115 to 129 s each on 16 vCPUs (AMD EPYC).", "optB88-vdW single point on a slab, with a search for lower electronic states, 2 runs (64 to 75 atoms): 35 to 60 s each on 16 vCPUs (AMD EPYC).", "RPBE single point on a slab, with a search for lower electronic states, 2 runs (64 to 75 atoms): 31 to 55 s each on 16 vCPUs (AMD EPYC).", "rev-vdW-DF2 force constants of an adsorbate by finite differences in the DFT code, 2 runs (75 atoms): 402 to 460 s each on 16 vCPUs (AMD EPYC)."]}